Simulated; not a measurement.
{"formula": "SrV6O11", "space_group": "P2_1/m", "property": "band gap", "method": {"name": "HSE06, without phonons or spin–orbit coupling", "program": "dft", "known_error": "In our tests on seven magnetic oxides of Ti or V, HSE06's gap was 0.9 to 2.2 eV wider than the measured one."}, "notes": ["HSE06 can hold up moments and open a false gap in a compound that is really a metal, as many with one d electron or a mixed valence are.", "Coordinates of k are in the reciprocal axes of the conventional cell.", "The remaining notes are on the crystal's structure and ground state.", "The crystal's structure is within 0.1 Å of space group P6_3/mmc.", "r²SCAN+U can choose the wrong magnetic order, or give one to a crystal that really has none.", "With a U, an order of the d orbitals can distort a crystal far more than it really does."], "caution": "The crystal's structure or ground state is in some doubt; see the notes after the results.", "structure": {"cell": {"a": 5.759, "b": 13.02, "c": 5.851, "beta": 119.4}, "sites": [["Sr", "2e", 0.1686, 0.25, 0.834], ["V", "2a", 0, 0, 0], ["V", "2b", 0.5, 0, 0], ["V", "2c", 0, 0, 0.5], ["V", "2e", 0.8312, 0.25, 0.1634], ["V", "4f", 0.4956, 0.6444, 0.4942], ["O", "2e", 0.1934, 0.25, 0.3507], ["O", "2e", 0.6495, 0.25, 0.3518], ["O", "2e", 0.6551, 0.25, 0.8197], ["O", "4f", 0.1505, 0.5827, 0.3234], ["O", "4f", 0.1751, 0.5914, 0.8374], ["O", "4f", 0.3285, 0.0814, 0.6762], ["O", "4f", 0.3314, 0.0804, 0.1473]], "relaxed_in": "r²SCAN+U (U = 1 eV on V)", "starting_structure": "a calculated one from the Materials Project"}, "values": {"band_gap_eV": 1.43, "gap_type": "direct", "valence_top_at": "zone-boundary point k = (0.5, 0, 0)", "conduction_bottom_at": "zone-boundary point k = (0.5, 0, 0)", "least_direct_gap_eV": 1.43, "sizes_of_the_largest_moments_within_atomic_spheres_μB": {"V": 1.45}}, "ground_state": {"method": "r²SCAN+U", "program": "dft", "energy_above_hull_meV_per_atom": 4, "band_gap_eV": 0.31, "magnetic_order": "ferrimagnetic"}, "notes_on_the_results": {"notes": ["Both edges belong to the majority spin.", "The remaining notes are on the crystal's structure and ground state.", "The crystal's relaxation began in space group P6_3/mmc with 36 atoms in the primitive cell, and didn't keep that symmetry.", "Learned potentials relaxed some other structures of this formula and put them higher, and DFT didn't calculate them, so one may still be lower."]}, "run_times": {"this_property": ["HSE06 single point with band energies (36 atoms, 20 k-points, bands at 2 k-points, spin-polarised): 7.8 min on 16 vCPUs (AMD EPYC)."]}}